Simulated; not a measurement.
{"formula": "CuPN2", "space_group": "I-42d", "property": "point defect", "of": {"defect": "Zn on Cu's site"}, "method": {"name": "DD-RSH-CAM supercell at one k-point, with the atoms held where r²SCAN left them after a search in PBEsol, and corrected for its size", "program": "VASP 6.6.1, with our DFT code for the band gap and the permittivities, and pydefect 0.10.1 for the correction", "known_error": "Seventeen donors' levels were 0.19 eV from measured ones on average, but the six deeper than 0.1 eV were 0.4 off and the worst 1.7."}, "notes": ["Charges from +1 to −1 were calculated, in a supercell of 96 atoms whose images lie 9.9 Å apart. There, at one mean-value k-point, away from Γ, VASP relaxed seven defect structures with PBEsol, and then, with r²SCAN, the best at each charge that the defect held. A relaxation stops, often at its first step in the second functional, once it is predicted to gain under 4 meV more in the first or 8 meV in the second, and that gain is counted. One that runs out of steps may have up to 50 meV left. The size correction (after Kumagai and Oba) uses a static permittivity of 10.3 to 10.4 by axis.", "Only the nearest neighbours are listed, so longer bonds may be left out.", "A shallow level's depth isn't the hybrid's own, since the model takes its mass and permittivity from the study in r²SCAN.", "The remaining notes are on the crystal's structure and ground state.", "The gap in r²SCAN is typically 20 to 30% too narrow, by our tests."], "values": {"host_band_gap_eV": 4.13, "stable_charges": [1, 0], "transition_levels": [{"charges": "+1/0", "above_valence_band_eV": 4.08, "below_conduction_band_eV": 0.05, "kind": "shallow donor"}]}, "structure": {"cell": {"a": 4.461, "c": 7.692}, "sites": [["Cu", "4a", 0, 0, 0], ["P", "4b", 0, 0, 0.5], ["N", "8d", 0.3341, 0.25, 0.125]], "relaxed_in": "r²SCAN", "starting_structure": "a calculated one from the Materials Project"}, "ground_state": {"method": "r²SCAN", "program": "our DFT code", "energy_above_hull_meV_per_atom": 16, "magnetic_order": "none"}, "notes_on_the_results": {"notes": ["VASP then ran DD-RSH-CAM on three of the defect's structures and on the perfect cell, with the atoms held. Those are the states that were stable in r²SCAN or might become so, and the hybrid hasn't tested any other charge. The valence-band top is the perfect cell's highest level, moved by r²SCAN's step from its k-point to the true top, and the gap of 4.1 eV is DD-RSH-CAM's by our DFT code. DD-RSH-CAM's share of exact exchange falls from 100% at short range to 16% at long range, which is the inverse of the crystal's electronic permittivity, and is half way between at 0.3 Å. In our tests DD-RSH-CAM gives Cu₂O its measured gap, but makes those of CuCl, CuBr and CuI 0.5 to 0.8 eV too wide.", "As the Fermi level rises through the gap, the defect's charge goes from +1 to 0. (+1/0) is shallow: no deeper state of its electron was found, and a hydrogen-like model with a calculated band mass of 0.41 free-electron masses binds it by roughly 0.052 eV. No negative state was found to be stable in the gap (though the crossing (+1/−1) lies only 0.13 eV inside the conduction band).", "Counting from the valence-band top, the study from r²SCAN's energies, in HSE06's gap of 3.3 eV, has (+1/0) shallow, about 0.052 eV from the conduction-band bottom by a hydrogen-like model.", "At a charge of +1, it has 4 N at 2.08 Å, where Cu had 4 N at 2.09 Å.", "In DD-RSH-CAM some of the charge is in a band at a charge of 0, so that state is left out.", "At a charge of −1 the extra electrons spread widely from each of the search's usual starting structures that settled in PBEsol, whose conduction band lies too low. So two distorted starting structures were relaxed again at a k-point where that band lies 0.70 eV higher. The lowest structure that kept those electrons localised was relaxed in r²SCAN at the usual k-point, and kept them there too.", "These further numbers aren't settled. A state at a charge of 0 isn't counted, since some of the charge is in a band. If it is counted, then by DD-RSH-CAM's own states, at +1, 0 and −1, (+1/0) lies 0.08 eV inside the conduction band. The energy of so spread an electron depends on the cell. At its one k-point, the perfect crystal's lowest empty level lies 0.65 eV above the conduction-band bottom, and the electron gains up to 0.30 eV by exchange with itself."]}, "run_times": {"this_property": ["Our DFT code, r²SCAN DFPT permittivity and Born charges with their ground state (8 atoms, 200 k-points, further k-points of its own for the field's response): 12 s on 4 vCPUs (AMD EPYC).", "Our DFT code, RPA@r²SCAN dielectric matrix at one q-point with its ground state (8 atoms, 9 k-points, 687 empty bands, 150 eV screening cutoff): 8 s on 4 vCPUs (AMD EPYC).", "Our DFT code, DD-RSH-CAM single point (8 atoms, 5×5×5 k-mesh): 18 s on 16 vCPUs (AMD EPYC).", "Our DFT code, DD-RSH-CAM's screened stand-in single point with band energies (8 atoms, 5×5×5 k-mesh, bands at 2 k-points): 20 s on 16 vCPUs (AMD EPYC).", "Our DFT code, r²SCAN single point (8 atoms, 5×5×5 k-mesh): 5 s on 4 vCPUs (AMD EPYC).", "Our DFT code, HSE06 single point with band energies (8 atoms, 5×5×5 k-mesh, bands at 2 k-points): 12 s on 16 vCPUs (AMD EPYC).", "Our DFT code, r²SCAN single point with band energies (8 atoms, 245 k-points, bands at 4 k-points): 7 s on 4 vCPUs (AMD EPYC).", "Our DFT code, r²SCAN DFPT Γ-point phonons, permittivity and Born charges with their ground state (8 atoms, 200 k-points, further k-points of its own for the field's response): 14 s on 16 vCPUs (AMD EPYC).", "pydefect, finite-size charge corrections, 12 runs: 2 to 5 s each on 4 vCPUs (AMD EPYC), summing to 41 s.", "Its runs, timed or not, include those on the perfect crystal, and the semilocal search for the defect's structures."]}}